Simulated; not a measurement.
{"formula": "Ca2YAgAu2In3", "space_group": "Amm2", "property": "relaxed structure and formation energy", "method": {"name": "r²SCAN", "program": "our DFT code", "known_error": "On alloys and other crystals with few anions or none in our tests, it missed measured formation enthalpies by 0.05 eV per atom and volumes by 1.5% on average. Its competing phases and elements may have used any of our builds. Put on one zero, their energies agreed within 0.13 meV per atom in nine of ten, but about one magnetic run in fifty ended in another state."}, "notes": ["A learned potential took the relaxation's first steps, and DFT finished it. No distortion of lower symmetry was looked for, except any that an order of spins or orbitals brings, so the crystal may be unstable against one.", "The values with spin–orbit coupling rest on a further run, with no atom moved. All the others leave it out. In our tests on six compounds, our DFT code and VASP differed by 0.01 eV per atom on average in the coupling's effect on the formation energy.", "The hull is built from a list of measured and predicted phases of these elements, in the same method. Most of those were relaxed by a learned potential and then loosely by DFT, which in a few left the potential's cell as it was.", "In our tests the cohesive energies of 22 transition metals missed by 0.4 eV per atom on average, and a compound carries its elements' errors in proportion.", "The states at the Fermi level are averaged over about 0.1 eV.", "A label such as In1 counts that element's sites, in the structure's order.", "Our list of phases has no other structure of this formula, so none was compared."], "values": {"formation_energy_eV_per_atom": -0.688, "energy_above_hull_meV_per_atom": 8, "cohesive_energy_eV_per_atom": 3.49, "band_gap_eV": 0.0, "states_at_fermi_level_per_eV_per_atom": 0.62, "unenhanced_sommerfeld_coefficient_mJ_per_K2_per_mol_of_atoms": 1.46, "density_g_per_cm3": 8.03, "volume_Å3_per_atom": 23.33, "magnetic_order": "none", "formation_energy_with_spin_orbit_eV_per_atom": -0.703, "band_gap_with_spin_orbit_eV": 0.0, "states_at_fermi_level_with_spin_orbit_per_eV_per_atom": 0.57, "dimensions_of_bonding": 3, "is_polar": true, "nearest_neighbours_Å": {"Ag–In": 2.85, "Au–In": 2.93, "Y–Au": 3.05, "Ca–Au": 3.1}, "neighbours": {"Ca": "4 Au (2 at 3.10 and 2 at 3.11 Å), 1 Ag at 3.21 Å and 6 In (2 at 3.25, 2 at 3.41 and 2 at 3.42 Å)", "Y": "4 Au at 3.05 Å, 1 Ag at 3.21 Å and 6 In (2 at 3.26 and 4 at 3.44 Å)", "Ag": "6 In (4 at 2.85 and 2 at 2.86 Å), 2 Ca at 3.21 Å and 1 Y at 3.21 Å", "Au": "3 In (1 at 2.93, 1 at 2.94 and 1 at 2.98 Å), 2 Y at 3.05 Å and 4 Ca (2 at 3.10 and 2 at 3.11 Å)", "In1": "2 Ag at 2.86 Å, 2 Au at 2.94 Å, 2 Y at 3.26 Å and 4 Ca at 3.41 Å", "In2": "2 Ag at 2.85 Å, 2 Au at 2.93 and 2.98 Å, 4 Ca (2 at 3.25 and 2 at 3.42 Å) and 2 Y at 3.44 Å"}, "shortest_distances_of_other_pairs_Å": {"In–In": 3.61, "Ca–Ca": 3.88, "Y–Y": 3.88, "Ag–Ag": 3.88, "Au–Au": 3.88}, "lowest_mixture_of_other_formulas": [{"formula": "CaAgIn", "space_group": "Pnma", "share_of_atoms": 0.333, "formation_energy_eV_per_atom": -0.455, "structure_is_by_analogy": true}, {"formula": "CaAuIn", "space_group": "Pnma", "share_of_atoms": 0.333, "formation_energy_eV_per_atom": -0.765, "structure_is_from": "the Materials Project"}, {"formula": "YAuIn", "space_group": "P-62m", "share_of_atoms": 0.333, "formation_energy_eV_per_atom": -0.868, "structure_is_from": "the Materials Project"}], "energy_above_that_mixture_meV_per_atom": 8}, "structure": {"cell": {"a": 3.876, "b": 13.671, "c": 7.927}, "sites": [["Ca", "4d", 0, 0.2025, 0], ["Y", "2a", 0, 0, 0.3896], ["Ag", "2a", 0, 0, 0.7949], ["Au", "4e", 0.5, 0.1639, 0.3001], ["In", "2b", 0.5, 0, 0.0595], ["In", "4e", 0.5, 0.1329, 0.6657]], "relaxed_in": "r²SCAN", "before_relaxation": {"source": "a calculated one from the Open Quantum Materials Database", "space_group": "Amm2", "cell": {"a": 3.95, "b": 13.685, "c": 7.936}, "sites": [["Ca", "4d", 0, 0.203, 0], ["Y", "2a", 0, 0, 0.3895], ["Ag", "2a", 0, 0, 0.7968], ["Au", "4e", 0.5, 0.1645, 0.2998], ["In", "2b", 0.5, 0, 0.0596], ["In", "4e", 0.5, 0.1312, 0.6658]]}}, "notes_on_the_results": {"notes": ["The formation energy is relative to fcc Ca, hcp Y (ferromagnetic in r²SCAN, unlike the real metal; the moments lower that metal by about 40 meV per Y atom), fcc Ag, fcc Au and tetragonal In.", "No lower state came from starting with parallel spins."]}, "run_times": {"relaxation_and_ground_state": ["The learned potential PET-MAD, first guess at the structure, which DFT may not use (9 atoms): 9 s on 4 vCPUs (Intel Xeon).", "Our DFT code, r²SCAN single point, 5 runs (9 atoms): from 11 s (150 k-points, light settings) to 34 s (420 k-points) on 4 vCPUs (AMD EPYC), summing to 1.8 min.", "Our DFT code, r²SCAN relaxation, 2 runs (9 atoms, 4 steps): 13 s (168 k-points) and 21 s (420 k-points) on 16 vCPUs (AMD EPYC).", "Our DFT code, r²SCAN single point with band energies (9 atoms, 224 k-points, bands at 205 k-points): 17 s on 16 vCPUs (AMD EPYC).", "Our DFT code, r²SCAN single point with density of states (9 atoms, 96 k-points, 768-point k-mesh for the density of states): 16 s on 16 vCPUs (AMD EPYC).", "Our DFT code, r²SCAN+SOC single point with density of states (9 atoms, 96 k-points, 768-point k-mesh for the density of states): 42 s on 16 vCPUs (AMD EPYC).", "Together these used 37 vCPU-minutes."]}}